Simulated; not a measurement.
{"formula": "Mg2Cu3Si", "space_group": "P6_3/mmc", "property": "relaxed structure and formation energy", "method": {"name": "r²SCAN", "program": "dft", "known_error": "On alloys and other crystals with few anions or none in our tests, it missed measured formation enthalpies by 0.05 eV per atom and volumes by 1.5% on average. Its competing phases and elements may have used one too. Put on one zero, their energies agreed within 0.13 meV per atom in nine of ten, but about one magnetic run in fifty ended in another state."}, "notes": ["A learned potential took the relaxation's first steps, and DFT finished it. No distortion of lower symmetry was looked for, except any that an order of spins or orbitals brings, so the crystal may be unstable against one.", "The hull is built from a list of measured and predicted phases of these elements, in the same method. Most of those were relaxed by a learned potential and then loosely by DFT, which in a few left the potential's cell as it was.", "In our tests the cohesive energies of 22 transition metals missed by 0.4 eV per atom on average, and a compound carries its elements' errors in proportion.", "The states at the Fermi level are averaged over about 0.1 eV.", "The formation energy is relative to hcp Mg, fcc Cu and diamond Si.", "Our list of phases has no other structure of this formula, so none was compared."], "values": {"formation_energy_eV_per_atom": -0.241, "energy_above_hull_meV_per_atom": 0, "cohesive_energy_eV_per_atom": 3.54, "band_gap_eV": 0.0, "states_at_fermi_level_per_eV_per_atom": 0.21, "unenhanced_sommerfeld_coefficient_mJ_per_K2_per_mol_of_atoms": 0.48, "density_g_per_cm3": 5.29, "volume_Å3_per_atom": 13.98, "magnetic_order": "none", "dimensions_of_bonding": 3, "is_polar": false, "nearest_neighbours_Å": {"Cu–Si": 2.44, "Mg–Cu": 2.81}, "neighbours": {"Mg": "9 Cu (3 at 2.81 and 6 at 2.90 Å), 3 Si at 2.91 Å and 4 Mg (1 at 2.96 and 3 at 3.03 Å)", "Cu": "2 Si at 2.44 Å, 4 Cu (2 at 2.46 and 2 at 2.51 Å) and 6 Mg (2 at 2.81 and 4 at 2.90 Å)", "Si": "6 Cu at 2.44 Å and 6 Mg at 2.91 Å [icosahedron]"}, "shortest_distances_of_other_pairs_Å": {"Si–Si": 3.91}, "lowest_mixture_of_other_formulas": [{"formula": "Mg6Cu16Si7", "space_group": "Fm-3m", "share_of_atoms": 0.453, "formation_energy_eV_per_atom": -0.187, "structure_is_from": "the Materials Project"}, {"formula": "MgCu2", "space_group": "Fd-3m", "share_of_atoms": 0.375, "formation_energy_eV_per_atom": -0.126, "structure_is_from": "the Materials Project"}, {"formula": "Mg2Si", "space_group": "Fm-3m", "share_of_atoms": 0.172, "formation_energy_eV_per_atom": -0.204, "structure_is_from": "the Materials Project"}], "energy_above_that_mixture_meV_per_atom": -74}, "structure": {"cell": {"a": 4.977, "c": 7.821}, "sites": [["Mg", "4f", "1/3", "2/3", 0.0607], ["Cu", "6h", 0.8316, 0.6632, 0.25], ["Si", "2a", 0, 0, 0]], "relaxed_in": "r²SCAN", "before_relaxation": {"source": "a calculated one from the Materials Project", "space_group": "P6_3/mmc", "cell": {"a": 4.972, "c": 7.805}, "sites": [["Mg", "4f", "1/3", "2/3", 0.0613], ["Cu", "6h", 0.8315, 0.663, 0.25], ["Si", "2a", 0, 0, 0]]}}, "notes_on_the_results": {"notes": ["The relaxed crystal is itself among the listed phases, one from the Materials Project, and the Materials Project or the COD lists a sample in its space group.", "No lower state came from starting with parallel spins."]}, "run_times": {"relaxation_and_ground_state": ["r²SCAN single point, 5 runs (12 atoms): from 10 s (75 k-points, spin-polarised) to 24 s (700 k-points) on 4 vCPUs (AMD EPYC), summing to 73 s.", "r²SCAN relaxation, 2 runs (12 atoms): 7 s (320 k-points, 5 steps) and 9 s (700 k-points, 4 steps) on 16 vCPUs (AMD EPYC).", "r²SCAN single point with band energies (12 atoms, 320 k-points, bands at 129 k-points): 10 s on 16 vCPUs (AMD EPYC).", "Together these used 12 vCPU-minutes."]}}